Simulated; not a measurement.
{"formula": "Cu2ZnGeS4", "space_group": "I-4", "property": "a calculation that gave no result", "of": "the paramagnet's gap, local moments and mass enhancement, from its d electrons' repulsion", "method": {"name": "DFT+DMFT, starting from the crystal as relaxed in r²SCAN", "program": "Quantum ESPRESSO 7.5", "settings": {"double_counting": "fixed", "kelvin": 600, "anion_u": true}, "in_general": "Dynamical mean-field theory solves open d shells' density–density repulsion by quantum Monte Carlo, without magnetic order, spin–orbit coupling or correlations between atoms. It starts from DFT, with a fixed U lowering anions' p levels. U is from linear response (±0.5 eV), and J 70% of the atom's. Gaps are mostly within 1 eV of measurement (Fe₂O₃'s is nearly doubled), γ within about threefold. Some Mott insulators stay metallic. Its bands are r²SCAN's, or PBEsol's if that loop fails, lets a d count run away or loses a high spin. In our tests its gaps on r²SCAN's and PBEsol's bands differed by up to about 0.8 eV, either way. On r²SCAN's its γ was lower in 9 of 10 metals, typically by 15%, and so further below measurement in 8. On r²SCAN's bands over a third of the high-spin oxides of Mn, Fe and Co didn't settle, and so got no values. On PBEsol's, the fluoride MnF₂'s gap is 2 to 4 eV too narrow. Quantum ESPRESSO gives the bands and U. TRIQS gives the orbitals and lattice sums, and w2dynamics the Monte Carlo, which TRIQS repeats. Our own scripts run the loop, fit the self-energy, and derive gaps, masses and γ."}, "notes": ["Its times may leave out other runs that it had begun."], "structure": {"cell": {"a": 5.308, "c": 10.526}, "sites": [["Cu", "2a", 0, 0, 0], ["Cu", "2c", 0, 0.5, 0.25], ["Zn", "2b", 0, 0, 0.5], ["Ge", "2d", 0, 0.5, 0.75], ["S", "8g", 0.2423, 0.2501, 0.8729]], "relaxed_in": "r²SCAN", "starting_structure": "a calculated one from the Materials Cloud three-dimensional crystals database, as copied in the data set Massive Atomic Diversity"}, "notes_on_the_results": {"notes": ["In PBEsol without spin, the d shells of Cu1 and Cu2 have under 0.25 states in the nearest 1.5 eV of the filled bands or of the empty ones. That is this method's cut-off, so it finds no open shell to correlate."]}, "run_times": {"this_calculation": ["Quantum ESPRESSO, PBEsol ground state with its orbital projections (8 atoms): 23 s on 16 vCPUs (AMD EPYC)."]}}